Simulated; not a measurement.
{"formula": "Gd6IrCl11", "space_group": "C2/m", "property": "Mössbauer parameters", "of": {"nucleus": "155Gd"}, "method": {"name": "r²SCAN+rVV10", "program": "dft", "known_error": "In our tests its isomer shifts missed 17 measured ones by 0.02 mm/s on average, of a range of 0.7."}, "notes": ["The parameters are for atoms at rest. Velocities are for the γ ray of 86.5 keV. The coupling is eQVzz, for the ground level's tabulated quadrupole moment Q of +1270 mb (Stone, IAEA, INDC(NDS)-0833, 2021). A site's number counts its element's sites in the structure's order.", "The isomer shift is against a source in SmPd₃, from the density at the nucleus by a straight line that is fitted to the measured shifts of 17 sites. Thirteen of those sites are in closely related silicides, and none is in an oxide. In our tests on three metals, Vzz was 0.4 to 1.6 times the measured one.", "Spin–orbit coupling is left out, which can move the gradients at and beside Gd and Ir. In our tests it moved some heavy elements' by next to nothing, and Bi's in Bi₂Se₃ by over half.", "The gradients are those of the magnetic state, whose order, uneven filling of the orbitals or slight distortion can give a site a gradient or an asymmetry that the structure's symmetry forbids.", "Where the asymmetry is near 1, the signs and Vzz's axis say little.", "The remaining notes are on the crystal's structure and ground state.", "With spin–orbit coupling a gap in r²SCAN+rVV10 is usually too narrow, so it needn't be nearer the real one than the gap without.", "r²SCAN+rVV10 can choose the wrong magnetic order, or give one to a crystal that really has none."], "caution": "The crystal's structure or ground state is in some doubt; see the notes after the results.", "structure": {"cell": {"a": 10.156, "b": 12.358, "c": 7.11, "beta": 95.04}, "sites": [["Gd", "4i", 0.1935, 0, 0.2427], ["Gd", "8j", 0.1392, 0.1544, 0.7725], ["Ir", "2a", 0, 0, 0], ["Cl", "2c", 0, 0, 0.5], ["Cl", "4i", 0.3111, 0, 0.6315], ["Cl", "8j", 0.1218, 0.2201, 0.3636], ["Cl", "8j", 0.1505, 0.3576, 0.9365]], "relaxed_in": "r²SCAN+rVV10", "starting_structure": "a guess, made by putting other elements into another crystal's structure, and relaxing or resizing it with learned potentials"}, "values": {"sites": {"Gd1": {"isomer_shift_mm_per_s": 0.69, "quadrupole_coupling_mm_per_s": -2.13, "Vzz_1e21_V_per_m2": -4.83, "asymmetry": 0.94, "Vzz_axis": "at 64° to its shortest bond (to Ir)"}, "Gd2": {"isomer_shift_mm_per_s": 0.57, "quadrupole_coupling_mm_per_s": -4.35, "Vzz_1e21_V_per_m2": -9.88, "asymmetry": 0.7, "Vzz_axis": "at 59° to its shortest bond (to Cl)"}}, "mean_isomer_shift_mm_per_s": 0.61}, "ground_state": {"method": "r²SCAN+rVV10", "program": "dft", "energy_above_hull_meV_per_atom": 5, "magnetic_order": "antiferromagnetic"}, "notes_on_the_results": {"notes": ["No hyperfine field is given, since in our tests at Eu and Gd its contact part was 3 to 8 times the whole measured field.", "The remaining notes are on the crystal's structure and ground state.", "At its size, the gap in r²SCAN+rVV10 is typically 20 to 40% too narrow, by our tests, and can be under half the real one."]}, "run_times": {"this_property": ["r²SCAN+rVV10 single point with electric field gradients (18 atoms, 96 k-points, spin-polarised): 4.2 min on 16 vCPUs (Intel Xeon)."]}}